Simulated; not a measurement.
{"material": "YNb6Sn6", "space_group": "P6/mmm (191)", "method": "Plane-wave PAW DFT in our DFT code, on a perfect, fully ordered crystal, which may really be disordered, or stable only at another pressure or temperature. The main method, r²SCAN, relaxed it at 0 K within its space group, and searched its primitive cell for a lower electronic or magnetic state. Its Fermi surface is in r²SCAN, PBEsol, LAK (the meta-GGA of Lebeda, Aschebrock and Kümmel), HSE06 and r²SCAN with spin–orbit coupling, all from that structure and any moments, with no further search. Spin–orbit coupling is left out unless it's named. The interpolated bands were cut into sheets at a row of energies, for a thermal mean at 295 K, and Chambers's formula was summed over the electrons' semiclassical orbits on them, without magnetic breakdown. Except in any section on phonons, the scattering isn't calculated. Every state is assumed to have either the same mean free path λ or the same relaxation time, whose size then cancels from the weak-field Hall coefficient. In r²SCAN, PBEsol, LAK, HSE06 and r²SCAN with spin–orbit coupling the sheets are the program's coarser ones, since the run with the usual ones failed. The Hall tensors for assumed scattering in r²SCAN, PBEsol, LAK, HSE06 and r²SCAN with spin–orbit coupling, at 295 K, and any bands' parts of them, come instead from further runs, in which our own code summed the weak-field limit of Chambers's formula over the sheets' triangles, with no orbits. Those sheets were cut at the usual accuracy.", "definitions": "The Hall tensor R is that of E = (R B) × J, and is negative for electrons. Its mean is a third of its trace. The Hall density is 1/|eR|, from that mean, and counts the carriers only for a single round pocket. ρλ is the resistivity times an equal path, and its mean is that of the mean conductivity. The Hall mobility is the size of the mean R over the mean resistivity, so in an anisotropic metal it mixes directions. It's left out where the anisotropy is extreme, or puts it above the mobility for every choice of axes. The ballistic conductance is per area of the named plane. x lies along a, y in the plane of a and b, and z at right angles to both.", "tests": "Our tests, as shares of a Hall tensor's largest component (or of 0.5e-10 m³/C, if that is more), for assumed scattering: in the main method, finer meshes and sheets moved about 4,000 metals' tensors at 0 K by a median 0.3%, about one in 100 by over 10%, and the worst by 56%. Our own sum over the triangles stands in for the orbits where the usual sheets failed, where ρλ differs over tenfold between directions, or where the tensors at 0 and 295 K lie very far apart. In PBEsol, VASP with BoltzTraP2 repeated 131 cells of up to 8 atoms within a median 2.5% for equal paths and 5% for equal times, though a tenth were over about 20% off, and the worst 73%. The finer settings moved the mean transverse magnetoresistance at 100 T nm by a median 0.3% of itself and up to 20%, where it's over 0.001%. HSE06's k-mesh is twice as coarse as the others', and neither it nor the phonons' meshes were tested.", "lab_check": "Our Hall coefficients missed their lab check, which was fixed beforehand for equal paths. In 15 nonmagnetic compounds at room temperature, two of them silicides and none an aluminide, the main method's differed from the measured ones by a median 59%, with one sign wrong, and 5 of 14 elements' signs were wrong too. For equal times the compounds' differed by 57%, with no sign wrong. With the phonons' own scattering they differed by 39%, with no sign wrong, in the 14 that gave a value. Most of the measurements are of films or were read off figures, and three doubtful ones were left out. Other studies of three of our worst misses, which we looked for only afterwards, differ from those used by up to tenfold and lie nearer to ours, so these figures may overstate our errors up to twofold.", "doubts": ["Some of these results are doubtful; see the notes after them."], "with_the_phonons'_scattering": "Its phonons weren't calculated, so its stability is unchecked too.", "Hall_coefficient_at_295_K_for_assumed_scattering_1e-10_m3_C": {"r²SCAN": {"equal_mean_free_paths": {"field along a": -6.47, "field along c": 18.1, "mean": 1.73}, "equal_relaxation_times": {"field along a": -3.55, "field along c": 8.25, "mean": 0.384}}, "PBEsol": {"equal_mean_free_paths": {"field along a": -14.4, "field along c": -3.56, "mean": -10.8}, "equal_relaxation_times": {"field along a": -12.2, "field along c": -4.08, "mean": -9.48}}, "LAK": {"equal_mean_free_paths": {"field along a": 2.81, "field along c": 30.3, "mean": 12.0}, "equal_relaxation_times": {"field along a": 6.08, "field along c": 15.1, "mean": 9.08}}, "HSE06": {"equal_mean_free_paths": {"field along a": 8.18, "field along c": 36.2, "mean": 17.5}, "equal_relaxation_times": {"field along a": 11.1, "field along c": 18.2, "mean": 13.5}}, "r²SCAN with spin–orbit coupling": {"equal_mean_free_paths": {"field along a": -5.68, "field along c": 19.6, "mean": 2.74}, "equal_relaxation_times": {"field along a": -3.86, "field along c": 6.29, "mean": -0.474}}}, "its_mean_for_equal_paths": {"sign": "The methods disagree on its sign.", "range_across_methods_1e-10_m3_C": 28.3, "as_percent_of_their_mean_size": 320.0, "equal_times_give_the_opposite_sign_in": ["r²SCAN with spin–orbit coupling"]}, "from_that_mean": {"PBEsol": {"sign": "as of electrons", "Hall_density_1e22_per_cm3": 0.579, "Hall_density_per_atom": 0.124, "Hall_mobility_for_each_nm_of_path_cm2_V_s": 2.29}, "LAK": {"sign": "as of holes", "Hall_density_1e22_per_cm3": 0.521, "Hall_density_per_atom": 0.111, "Hall_mobility_for_each_nm_of_path_cm2_V_s": 2.42}, "HSE06": {"sign": "as of holes", "Hall_density_1e22_per_cm3": 0.356, "Hall_density_per_atom": 0.0762, "Hall_mobility_for_each_nm_of_path_cm2_V_s": 3.56}}, "by_band_in_r²SCAN_for_equal_paths": {"about": "The bands near the Fermi level, upwards in energy, but for those with next to no part. Two that a screw axis sticks together on a face of the zone count as one.", "bands": [{"percent_of_the_conductivity": 0.0, "part_of_the_mean_Hall_coefficient_1e-10_m3_C": 0.054}, {"percent_of_the_conductivity": 16.7, "part_of_the_mean_Hall_coefficient_1e-10_m3_C": 23.7}, {"percent_of_the_conductivity": 82.5, "part_of_the_mean_Hall_coefficient_1e-10_m3_C": -20.4}, {"percent_of_the_conductivity": 0.7, "part_of_the_mean_Hall_coefficient_1e-10_m3_C": -1.6}]}, "magnetoresistance": {"about": "The rise of the resistivity in a field, in % and to no finer than 0.001, for equal paths. It depends only on the field times the path. A mean is over fields and currents along x, y and z. These values have no lab check.", "transverse_mean": {"r²SCAN": {"100 T nm": 4.3, "1000 T nm": 62.0}, "PBEsol": {"100 T nm": 4.0, "1000 T nm": 68.0}, "LAK": {"100 T nm": 4.5, "1000 T nm": 54.0}, "HSE06": {"100 T nm": 4.6, "1000 T nm": 54.0}, "r²SCAN with spin–orbit coupling": {"100 T nm": 2.6, "1000 T nm": 54.0}}, "longitudinal_mean": {"r²SCAN": {"100 T nm": 1.9, "1000 T nm": 16.0}, "PBEsol": {"100 T nm": 1.6, "1000 T nm": 11.0}, "LAK": {"100 T nm": 2.0, "1000 T nm": 19.0}, "HSE06": {"100 T nm": 2.0, "1000 T nm": 19.0}, "r²SCAN with spin–orbit coupling": {"100 T nm": 0.85, "1000 T nm": 12.0}}, "in_r²SCAN_at_100_T_nm": {"field along x": {"current along x": 2.0, "current along y": 4.0, "current along z": 4.4}, "field along y": {"current along x": 4.0, "current along y": 2.2, "current along z": 4.6}, "field along z": {"current along x": 4.4, "current along y": 4.3, "current along z": 1.3}}}, "Fermi_surface": {"r²SCAN": {"rho_lambda_1e-16_ohm_m2": {"along a": 42.5, "along c": 64.3, "mean": 47.9}, "mean_speed_1e5_m_s": 4.98, "ballistic_conductance_1e15_S_m2": {"(0001)": 0.127, "(10-10)": 0.167, "(11-20)": 0.17, "(10-11)": 0.161}}, "PBEsol": {"rho_lambda_1e-16_ohm_m2": {"along a": 41.2, "along c": 65.9, "mean": 47.1}, "mean_speed_1e5_m_s": 4.66, "ballistic_conductance_1e15_S_m2": {"(0001)": 0.123, "(10-10)": 0.168, "(11-20)": 0.176, "(10-11)": 0.163}}, "LAK": {"rho_lambda_1e-16_ohm_m2": {"along a": 46.2, "along c": 57.8, "mean": 49.5}, "mean_speed_1e5_m_s": 5.15, "ballistic_conductance_1e15_S_m2": {"(0001)": 0.135, "(10-10)": 0.157, "(11-20)": 0.159, "(10-11)": 0.154}}, "HSE06": {"rho_lambda_1e-16_ohm_m2": {"along a": 46.1, "along c": 57.1, "mean": 49.3}, "mean_speed_1e5_m_s": 5.75, "ballistic_conductance_1e15_S_m2": {"(0001)": 0.137, "(10-10)": 0.157, "(11-20)": 0.16, "(10-11)": 0.155}}, "r²SCAN with spin–orbit coupling": {"rho_lambda_1e-16_ohm_m2": {"along a": 46.0, "along c": 68.4, "mean": 51.6}, "mean_speed_1e5_m_s": 4.91, "ballistic_conductance_1e15_S_m2": {"(0001)": 0.119, "(10-10)": 0.154, "(11-20)": 0.158, "(10-11)": 0.149}}}, "at_0_K": {"Hall_coefficient_1e-10_m3_C": {"r²SCAN": {"equal_mean_free_paths": {"field along a": 0.843, "field along c": 20.6, "mean": 7.43}, "equal_relaxation_times": {"field along c": 6.61, "mean": 0.946}}, "PBEsol": {"equal_mean_free_paths": {"field along a": -27.8, "field along c": -17.7, "mean": -24.4}, "equal_relaxation_times": {"field along a": -21.6, "field along c": -10.4, "mean": -17.9}}, "LAK": {"equal_mean_free_paths": {"field along a": 32.2, "field along c": 67.3, "mean": 43.9}, "equal_relaxation_times": {"field along a": 28.0, "field along c": 29.7, "mean": 28.6}}, "HSE06": {"equal_mean_free_paths": {"field along a": 28.6, "field along c": 64.7, "mean": 40.6}, "equal_relaxation_times": {"field along a": 26.5, "field along c": 29.2, "mean": 27.4}}, "r²SCAN with spin–orbit coupling": {"equal_mean_free_paths": {"field along a": -3.01, "field along c": 25.3, "mean": 6.42}, "equal_relaxation_times": {"field along a": -4.21, "field along c": 7.95, "mean": -0.159}}}, "largest_change_of_a_component_with_finer_meshes_and_sheets_in_r²SCAN": {"equal_mean_free_paths": {"1e-10_m3_C": 0.35, "percent_of_the_largest_component": 1.7}, "equal_relaxation_times": {"1e-10_m3_C": 0.31, "percent_of_the_largest_component": 4.8}}}, "copper_calculated_likewise": {"Hall_coefficient_at_295_K_1e-10_m3_C": {"with_the_phonons'_scattering": {"r²SCAN": -0.399, "PBEsol": -0.389, "RPBE": -0.477}, "equal_mean_free_paths": {"r²SCAN": -0.357, "PBEsol": -0.358, "LAK": -0.35, "HSE06": -0.375}, "equal_relaxation_times": {"r²SCAN": -0.452, "PBEsol": -0.453, "LAK": -0.444, "HSE06": -0.472}}, "transverse_magnetoresistance_at_100_T_nm_percent": {"r²SCAN": 0.027, "PBEsol": 0.027, "LAK": 0.027, "HSE06": 0.028}}, "structure_in_r²SCAN": {"conventional_cell": {"lengths_A": [5.7814, 5.7814, 9.6025], "angles_deg": [90.0, 90.0, 120.0]}, "primitive_vectors_A": [[5.7814, 0.0, 0.0], [-2.8907, 5.0068, 0.0], [0.0, 0.0, 9.6025]], "fractional_sites": [["Y", 0.0, 0.0, 0.0], ["Nb", 0.5, 0.0, 0.2496], ["Nb", 0.0, 0.5, 0.2496], ["Nb", 0.5, 0.5, 0.2496], ["Nb", 0.0, 0.5, 0.7504], ["Nb", 0.5, 0.0, 0.7504], ["Nb", 0.5, 0.5, 0.7504], ["Sn", 0.3333, 0.6667, 0.0], ["Sn", 0.6667, 0.3333, 0.0], ["Sn", 0.3333, 0.6667, 0.5], ["Sn", 0.6667, 0.3333, 0.5], ["Sn", 0.0, 0.0, 0.3261], ["Sn", 0.0, 0.0, 0.6739]]}, "notes_on_the_results": {"doubts": ["In r²SCAN its bands' parts of the mean Hall coefficient for equal paths nearly cancel, so unequal scattering could change even its sign."]}, "run_times": ["r²SCAN relaxation of the crystal, with a search for lower electronic states, in our DFT code (13 atoms): 145 s on 32 vCPUs (AMD EPYC 9755).", "r²SCAN Fermi sheets at 295 K, with their orbits in a magnetic field, in our DFT code, in which at least one calculation stopped for want of memory: 70 s on 16 vCPUs (Intel Xeon).", "r²SCAN Fermi sheets at 295 K, with their orbits in a magnetic field, in our DFT code (13 atoms): 138 s on 16 vCPUs (Intel Xeon).", "r²SCAN Fermi sheets at 0 K, with their orbits in a magnetic field, in our DFT code, 2 runs (13 atoms): 25 to 56 s each on 16 vCPUs (AMD EPYC, Intel Xeon).", "PBEsol Fermi sheets at 295 K, with their orbits in a magnetic field, in our DFT code, in which at least one calculation stopped for want of memory: 223 s on 16 vCPUs (Intel Xeon).", "PBEsol Fermi sheets at 295 K, with their orbits in a magnetic field, in our DFT code (13 atoms): 40 s on 16 vCPUs (AMD EPYC).", "PBEsol Fermi sheets at 0 K, with their orbits in a magnetic field, in our DFT code (13 atoms): 31 s on 16 vCPUs (Intel Xeon).", "LAK Fermi sheets at 295 K, with their orbits in a magnetic field, in our DFT code, in which at least one calculation stopped for want of memory: 162 s on 16 vCPUs (Intel Xeon).", "LAK Fermi sheets at 295 K, with their orbits in a magnetic field, in our DFT code (13 atoms): 35 s on 16 vCPUs (AMD EPYC).", "LAK Fermi sheets at 0 K, with their orbits in a magnetic field, in our DFT code (13 atoms): 25 s on 16 vCPUs (AMD EPYC).", "HSE06 Fermi sheets at 295 K, with their orbits in a magnetic field, in our DFT code, in which at least one calculation stopped for want of memory: 94 s on 16 vCPUs (AMD EPYC).", "HSE06 Fermi sheets at 295 K, with their orbits in a magnetic field, in our DFT code (13 atoms): 42 s on 16 vCPUs (AMD EPYC).", "HSE06 Fermi sheets at 0 K, with their orbits in a magnetic field, in our DFT code (13 atoms): 90 s on 16 vCPUs (Intel Xeon).", "r²SCAN with spin–orbit coupling Fermi sheets at 295 K, with their orbits in a magnetic field, in our DFT code, in which at least one calculation stopped for want of memory: 162 s on 16 vCPUs (Intel Xeon).", "r²SCAN with spin–orbit coupling Fermi sheets at 295 K, with their orbits in a magnetic field, in our DFT code (13 atoms): 235 s on 16 vCPUs (Intel Xeon).", "r²SCAN with spin–orbit coupling Fermi sheets at 0 K, with their orbits in a magnetic field, in our DFT code (13 atoms): 134 s on 16 vCPUs (Intel Xeon).", "r²SCAN Fermi sheets at 295 K, for the sum over their triangles, in our DFT code (13 atoms): 368 s on 16 vCPUs (Intel Xeon).", "PBEsol Fermi sheets at 295 K, for the sum over their triangles, in our DFT code (13 atoms): 89 s on 16 vCPUs (AMD EPYC).", "LAK Fermi sheets at 295 K, for the sum over their triangles, in our DFT code (13 atoms): 208 s on 16 vCPUs (AMD EPYC).", "HSE06 Fermi sheets at 295 K, for the sum over their triangles, in our DFT code (13 atoms): 895 s on 16 vCPUs (Intel Xeon).", "r²SCAN with spin–orbit coupling Fermi sheets at 295 K, for the sum over their triangles, in our DFT code (13 atoms): 437 s on 16 vCPUs (Intel Xeon)."]}